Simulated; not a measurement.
{"formula": "Cu3O2", "space_group": "R-3m", "property": "surface energy and work function", "of": {"face": "(0 0 0 1)", "termination": "O, with 3 Cu at 0.65 Å beneath it as cut"}, "method": {"name": "r²SCAN on a slab", "program": "dft", "known_error": "In our r²SCAN tests on four faces of Fe and Ni, work functions were 0.25 to 1.0 eV too low, and Fe's mean surface energy matched measurement; other magnets' are untested."}, "notes": ["The slab was started in the crystal's magnetic order, and no other was tried at the face.", "The surface stress is rough: in our test on one face of a metal, it went from 0.8 to 1.9 N/m with the mesh and the thickness.", "The cut breaks 20.3 Cu–Cu (2.71 Å) bonds per nm², for the two new faces together.", "The slab is bare and stoichiometric. A learned potential (PET-OMat) chose its cut and starting positions, from which r²SCAN relaxed it. A reconstruction may have been missed, and no other thickness was tried.", "The remaining notes are on the crystal's structure and ground state.", "r²SCAN binds monovalent Cu in oxides too weakly against divalent Cu and the metal, by about 0.1 eV for each Cu atom in our test against measurement. So it makes Cu₂O unstable against CuO and Cu, though the real one is stable.", "Without a U, r²SCAN can turn an insulating oxide or halide with moments into a metal."], "caution": "Some of these results are doubtful; see the notes after them.", "structure": {"cell": {"a": 5.843, "c": 6.37}, "sites": [["Cu", "9d", 0.5, 0, 0.5], ["O", "6c", 0, 0, 0.2688]], "relaxed_in": "r²SCAN", "starting_structure": "a calculated one from the Alexandria database", "slab": {"atoms": 25, "thickness_A": 10.6, "surface_cell": {"a": 5.84, "b": 5.84, "gamma": 60.0}}}, "values": {"surface_energy_J_per_m2": 0.3, "work_function_eV": 5.38, "tensile_surface_stress_averaged_over_directions_N_per_m": 0.2, "outer_atoms_move_out_from_slab_middle_A": {"O": -0.02}}, "ground_state": {"method": "r²SCAN", "program": "dft", "energy_above_hull_meV_per_atom": 129, "magnetic_order": "ferromagnetic"}, "notes_on_the_results": {"notes": ["The atoms of so soft a crystal can stay where the learned potential left them, with forces under the limit, so the outer atoms' moves are unsure.", "The remaining notes are on the crystal's structure and ground state.", "DFT often gives a metal weak moments that the real one lacks, so this one's may not be real."]}, "run_times": {"this_property": ["The learned potential PET-OMat, first guess at the structure, which DFT may not use (5 atoms): 7 s on 4 vCPUs (Intel Xeon).", "The learned potential PET-OMat, screening and relaxations of candidate slabs, 3 runs (at most 96 atoms): from 48 s (1 face) to 8.8 min (12 faces) on 16 vCPUs (AMD EPYC), summing to 11 min.", "r²SCAN relaxation in a fixed cell (20 atoms, 70 k-points, spin-polarised, cell with vacuum, 4 steps): 6 s on one H100 GPU.", "r²SCAN relaxation in a fixed cell (25 atoms, 49 k-points, spin-polarised, cell with vacuum, 5 steps): 1.9 min on 4 vCPUs (Intel Xeon Platinum 8259CL).", "r²SCAN relaxation in a fixed cell, 2 runs (spin-polarised, cell with vacuum, 5 steps): 39 s (20 atoms, 70 k-points) and 2.0 min (40 atoms, 40 k-points) on 16 vCPUs (AMD EPYC).", "r²SCAN single point, 2 runs (spin-polarised, cell with vacuum): 57 s (20 atoms, 140 k-points) and 94 s (40 atoms, 70 k-points) on 16 vCPUs (AMD EPYC).", "r²SCAN single point, 6 runs (spin-polarised): from 49 s (25 atoms, 100 k-points, cell with vacuum) to 3.6 min (20 atoms, 140 k-points, cell with vacuum) on 4 vCPUs, summing to 15 min.", "Together these used 5.3 vCPU-hours and 6 s of an H100.", "These runs were for 4 cuts of its faces together."]}}